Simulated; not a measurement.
{"formula": "Zr2V4Co3C3", "space_group": "C2/c", "property": "plasma frequency and Fermi velocity", "method": {"name": "r²SCAN", "program": "The DFT code and BoltzTraP2 26.3.1", "known_error": "In our tests on 28 metals, its plasma frequencies missed the measured ones by 13% in the median and were mostly too high, most of all in the magnets Fe and FeSn, at 1.7 and 2.6 times the measured."}, "notes": ["BoltzTraP2 interpolated the bands from 1469 irreducible k-points. The sums over the Fermi surface are at 300 K, without spin–orbit coupling. The plasma frequency is Drude's, unscreened. All electrons are taken to have one mean free path λ, which isn't calculated. Correlations that make electrons heavier are left out.", "These are the figures of the magnetic order that is given, and can change much with that order.", "The remaining notes are on the crystal's structure and ground state.", "r²SCAN puts the magnetic metals Cr, Fe and Co too low in energy beside many of their compounds, so one that has been made can seem unstable, most of all where that element is among its competing phases.", "r²SCAN can give a metal moments that are too large, or that the real one lacks, and can choose the wrong order."], "caution": "The crystal's structure or ground state is in some doubt; see the notes after the results.", "structure": {"cell": {"a": 8.986, "b": 5.132, "c": 12.899, "beta": 104.1}, "sites": [["Zr", "8f", 0.0391, 0.0819, 0.8793], ["V", "8f", 0.1116, 0.4086, 0.0848], ["V", "8f", 0.2238, 0.4197, 0.4153], ["Co", "4e", 0, 0.4191, 0.25], ["Co", "8f", 0.251, 0.338, 0.7497], ["C", "4c", 0.25, 0.25, 0], ["C", "8f", 0.0863, 0.2581, 0.5004]], "relaxed_in": "r²SCAN", "starting_structure": "a calculated one from the Open Quantum Materials Database"}, "values": {"plasma_frequency_eV": 1.43, "rms_fermi_velocity_1e5_m_per_s": 1.51, "resistivity_times_mean_free_path_1e-16_ohm_m2": 38.4, "lowest_plasma_frequency_eV": 1.13, "highest_plasma_frequency_eV": 1.68, "resistivity_times_mean_free_path_along_best_axis_1e-16_ohm_m2": 28.5, "resistivity_times_mean_free_path_along_worst_axis_1e-16_ohm_m2": 58.7}, "ground_state": {"method": "r²SCAN", "program": "dft", "energy_above_hull_meV_per_atom": 28, "magnetic_order": "antiferromagnetic", "kind_of_order_is_decided_in_this_method": false}, "notes_on_the_results": {"notes": ["The plasma frequency is 1.68 eV at 10° from a, 1.42 along b and 1.13 at 10° from the normal to the ab plane, with a root mean square of 1.43. On their own k-mesh, these sums have 0.41 states per eV and atom at the Fermi level.", "The resistivity times λ is 28.5 × 10⁻¹⁶ Ω m² at 11° from a, 38.6 along b and 58.7 at 11° from the normal to the ab plane, with a harmonic mean of 38.4.", "The remaining notes are on the crystal's structure and ground state.", "The magnetic order is undecided, since the lowest states are too close to rank with confidence.", "A non-collinear magnetic order, of which none was calculated, is likely to be lower."]}, "run_times": {"this_property": ["r²SCAN single point with band energies, 12 runs (24 atoms, 300 k-points, spin-polarised): from 2.1 min to 6.2 min (both of those: bands at 320 k-points) on 16 vCPUs, summing to 55 min.", "BoltzTraP2, band interpolation and Boltzmann transport, 4 runs (24 atoms, 24 bands): from 5 s (523 irreducible k-points) to 15 s (1,469 irreducible k-points) on 4 vCPUs (AMD EPYC), summing to 33 s.", "Together these used 15 vCPU-hours."]}}